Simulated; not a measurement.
{"formula": "C5H10F2N2", "space_group": "C2/c", "property": "electric field gradients and quadrupole couplings", "method": {"name": "r²SCAN+rVV10", "program": "dft", "known_error": "In our tests on 74 crystals, 83 quadrupole couplings of various elements lay typically 10% from the measured ones, and within 25% four times in five, though small ones can be far off."}, "notes": ["The gradients are for atoms at rest. Vzz is the tensor's principal value of largest size. A coupling is the size of eQVzz/h, for the isotope's tabulated quadrupole moment Q (Stone, IAEA, INDC(NDS)-0833, 2021). A site's number counts its element's sites in the structure's order.", "Our tests had no ²H, and no ¹⁴N in a molecule. Where water or a CH₃, NH₃ or NH₄ group turns, a measured coupling is an average, and can be far smaller.", "The remaining notes are on the crystal's structure and ground state.", "In a crystal of molecules, the gap in r²SCAN+rVV10 was typically 35 to 45% narrower than by G₀W₀ in our tests."], "values": {"sites": {"C1": {"Vzz_1e21_V_per_m2": -3.5, "asymmetry": 0.56}, "C2": {"Vzz_1e21_V_per_m2": 2.69, "asymmetry": 0.3}, "C3": {"Vzz_1e21_V_per_m2": 2.9, "asymmetry": 0.09}, "H1": {"Vzz_1e21_V_per_m2": 2.59, "asymmetry": 0.04, "isotope": "2H", "quadrupole_coupling_size_MHz": 0.179, "highest_NQR_line_MHz": 0.136}, "H2": {"Vzz_1e21_V_per_m2": 2.75, "asymmetry": 0.04, "isotope": "2H", "quadrupole_coupling_size_MHz": 0.19, "highest_NQR_line_MHz": 0.144}, "H3": {"Vzz_1e21_V_per_m2": 2.64, "asymmetry": 0.07, "isotope": "2H", "quadrupole_coupling_size_MHz": 0.182, "highest_NQR_line_MHz": 0.14}, "H4": {"Vzz_1e21_V_per_m2": 2.76, "asymmetry": 0.06, "isotope": "2H", "quadrupole_coupling_size_MHz": 0.191, "highest_NQR_line_MHz": 0.146}, "H5": {"Vzz_1e21_V_per_m2": 2.74, "asymmetry": 0.07, "isotope": "2H", "quadrupole_coupling_size_MHz": 0.19, "highest_NQR_line_MHz": 0.146}, "N": {"Vzz_1e21_V_per_m2": -11.8, "asymmetry": 0.07, "Vzz_axis": "at 77° to its shortest bond (to C)", "isotope": "14N", "quadrupole_coupling_size_MHz": 5.83, "highest_NQR_line_MHz": 4.48}, "F": {"Vzz_1e21_V_per_m2": 26.2, "asymmetry": 0.04}}}, "structure": {"cell": {"a": 10.07, "b": 5.993, "c": 10.168, "beta": 96.78}, "sites": [["C", "4e", 0, 0.0632, 0.25], ["C", "8f", 0.0561, 0.3004, 0.8068], ["C", "8f", 0.2009, 0.0119, 0.4047], ["H", "8f", 0.0168, 0.3272, 0.902], ["H", "8f", 0.1338, 0.4232, 0.7959], ["H", "8f", 0.1571, 0.0172, 0.4984], ["H", "8f", 0.2111, 0.4051, 0.0839], ["H", "8f", 0.2322, 0.1796, 0.3801], ["N", "8f", 0.1079, 0.0735, 0.7964], ["F", "8f", 0.0357, 0.2142, 0.1546]], "relaxed_in": "r²SCAN+rVV10", "starting_structure": "a measured one from the Crystallography Open Database"}, "ground_state": {"method": "r²SCAN+rVV10", "program": "dft", "energy_above_hull_meV_per_atom": 262, "magnetic_order": "none"}, "notes_on_the_results": {"notes": ["Among the atoms of N, Vzz lies along 2 different directions.", "By Löwdin's projections, N's p orbital along the axis of Vzz holds 1.70 electrons, and the two across it 1.14 each on average. These counts move charge from anions to cations, so they compare only between sites with like neighbours, and to about 0.03 electron. In our tests such counts followed large changes of a gradient, but not always those of about 10%.", "The remaining notes are on the crystal's structure and ground state.", "Its volume ends 7% smaller than in the measured structure from which it began. The calculation leaves out thermal and zero-point expansion."]}, "run_times": {"this_property": ["r²SCAN+rVV10 single point with electric field gradients (38 atoms, 128 k-points): 7 s on 16 vCPUs (AMD EPYC).", "r²SCAN+rVV10 single point (38 atoms, 128 k-points): 12 s on 16 vCPUs (AMD EPYC).", "Together these used 5.1 vCPU-minutes."]}}